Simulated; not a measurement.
{"formula": "Ti5CoZn4", "space_group": "P4/mmm", "property": "plasma frequency and Fermi velocity", "method": {"name": "r²SCAN", "program": "The DFT code and BoltzTraP2 26.3.1", "known_error": "In our tests on 28 metals, its plasma frequencies missed the measured ones by 13% in the median and were mostly too high, most of all in the magnets Fe and FeSn, at 1.7 and 2.6 times the measured."}, "notes": ["BoltzTraP2 interpolated the bands from 156 irreducible k-points. The sums over the Fermi surface are at 300 K, without spin–orbit coupling. The plasma frequency is Drude's, unscreened. All electrons are taken to have one mean free path λ, which isn't calculated. Correlations that make electrons heavier are left out.", "These are the figures of the magnetic order that is given, and can change much with that order.", "The remaining notes are on the crystal's structure and ground state.", "r²SCAN puts the magnetic metals Cr, Fe and Co too low in energy beside many of their compounds, so one that has been made can seem unstable, most of all where that element is among its competing phases.", "r²SCAN can give a metal moments that are too large, or that the real one lacks, and can choose the wrong order."], "values": {"plasma_frequency_eV": 2.9, "rms_fermi_velocity_1e5_m_per_s": 3.38, "resistivity_times_mean_free_path_1e-16_ohm_m2": 22.2, "lowest_plasma_frequency_eV": 1.42, "highest_plasma_frequency_eV": 3.41, "resistivity_times_mean_free_path_along_best_axis_1e-16_ohm_m2": 16.2, "resistivity_times_mean_free_path_along_worst_axis_1e-16_ohm_m2": 83.1, "spin_polarisation_of_current_percent": -3}, "structure": {"cell": {"a": 2.975, "c": 17.002}, "sites": [["Ti", "1a", 0, 0, 0], ["Ti", "2g", 0, 0, 0.2087], ["Ti", "2g", 0, 0, 0.4129], ["Co", "1d", 0.5, 0.5, 0.5], ["Zn", "2h", 0.5, 0.5, 0.1045], ["Zn", "2h", 0.5, 0.5, 0.3118]], "relaxed_in": "r²SCAN", "starting_structure": "a calculated one from the Alexandria database"}, "ground_state": {"method": "r²SCAN", "program": "dft", "energy_above_hull_meV_per_atom": 28, "magnetic_order": "ferrimagnetic"}, "notes_on_the_results": {"notes": ["The plasma frequency is 3.41 eV in the ab plane and 1.42 along c, with a root mean square of 2.90.", "The resistivity times λ is 16.2 × 10⁻¹⁶ Ω m² in the ab plane and 83.1 along c, with a harmonic mean of 22.2.", "The mean plasma frequency is 2.03 eV for the majority spin and 2.08 eV for the minority spin, which add in squares. In these sums the two spins have 0.27 and 0.16 states per eV and atom, with root-mean-square velocities of 2.98 and 3.96 × 10⁵ m/s. With one relaxation time, the current's spin polarisation is 3%, in favour of the minority spin."]}, "run_times": {"this_property": ["r²SCAN single point with band energies, 3 runs (10 atoms, 576 k-points, spin-polarised): from 18 s (bands at 63 k-points) to 34 s (bands at 320 k-points) on 16 vCPUs (AMD EPYC), summing to 71 s.", "BoltzTraP2, band interpolation and Boltzmann transport, 2 runs (10 atoms): 5 s (14 bands, 63 irreducible k-points) and 6 s (15 bands, 156 irreducible k-points) on 4 vCPUs (Intel Xeon).", "Together these used 20 vCPU-minutes."]}}